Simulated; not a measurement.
{"formula": "Al2SbAs", "space_group": "P-4m2", "property": "point defect", "of": {"defect": "Sb on As's site"}, "method": {"name": "r²SCAN+rVV10 supercell at one k-point, searched from several starting structures in PBEsol, corrected for its size, and set against HSE06's band edges, with the energies of the states that are stable or nearly so from a larger supercell of 96 atoms", "program": "VASP 6.6.1, with our DFT code for the band edges and the permittivity, and pydefect 0.10.1 for the correction", "known_error": "This sort of defect wasn't checked systematically, but donors' levels deeper than 0.1 eV were 0.4 eV from measured ones on average, and anion vacancies' 0.6 eV; formation energies were 0.5 eV off for Schottky and Frenkel pairs, nearly all in halides, and a like calculation of neutral oxygen vacancies was 0.8 eV off; those tests had no larger supercell."}, "notes": ["Charges from +2 to −2 were calculated, in a supercell of 48 atoms whose images lie 11.1 Å apart. There, at one mean-value k-point, away from Γ, VASP relaxed 14 defect structures with PBEsol, and then, with r²SCAN+rVV10, the best at each charge that the defect held. A relaxation stops, often at its first step in the second functional, once it is predicted to gain under 4 meV more in the first or 8 meV in the second, and that gain is counted. One that runs out of steps may have up to 50 meV left. The size correction (after Kumagai and Oba) uses a static permittivity of 11.0 to 11.2 by axis.", "An electron that might trap itself beside it wasn't sought. Only the nearest neighbours are listed, so longer bonds may be left out.", "The remaining notes are on the crystal's structure and ground state.", "Without spin–orbit coupling, a narrow gap in r²SCAN+rVV10 of a compound of Sb, Te, Hg or Tl can be too wide as well as too narrow.", "With spin–orbit coupling a gap in r²SCAN+rVV10 is usually too narrow, so it needn't be nearer the real one than the gap without."], "caution": "Some of these results are doubtful; see the notes after them.", "values": {"host_band_gap_eV": 1.33, "stable_charges": [0], "transition_levels": [], "formation_energy_with_fermi_level_at_valence_band_top_eV": {"0": -0.02}, "formation_energy_with_fermi_level_in_mid_gap_eV": -0.02, "growth_for_these_energies": {"favours_the_defect": "most", "chemical_potentials_from_elements_at_0_K_eV": {"Sb": 0.0, "As": -0.74}, "in_equilibrium_with": ["the phases into which the crystal would decompose, in its place", "solid AlSb from the Materials Project"]}}, "structure": {"cell": {"a": 4.177, "c": 5.92}, "sites": [["Al", "2g", 0, 0.5, 0.2692], ["Sb", "1a", 0, 0, 0], ["As", "1c", 0.5, 0.5, 0.5]], "relaxed_in": "r²SCAN+rVV10", "starting_structure": "an ordered model of a disordered alloy, made by putting other elements into a structure from the Materials Project or the Crystallography Open Database and relaxing it with the learned potential PET-OMat"}, "ground_state": {"method": "r²SCAN+rVV10", "program": "our DFT code", "energy_above_hull_meV_per_atom": 37, "magnetic_order": "none"}, "repeats": [{"of": "the study of a defect", "report": ["With r²SCAN+rVV10, our DFT code recomputed the charge states that are stable or nearly so, on VASP's structures, with its own PAW files and elemental energies. The conditions of growth, the permittivity and HSE06's shift of the band edges weren't recomputed. Our DFT code's orbitals weren't examined, so VASP's runs decide which states count, and which of them move with a band edge. The larger supercell wasn't repeated, so our DFT code's energies are the first one's, with the changes that VASP found in the larger. VASP's values are in brackets. Counting from the valence-band top, it has no level in the gap. The defect's formation energy in mid-gap is −0.10 eV (−0.02 eV).", "VASP finds no donor level, and the states that our DFT code repeated give none. VASP finds no acceptor level, and the states that our DFT code repeated give none."], "run_times": {"this_calculation": ["Our DFT code, r²SCAN+rVV10 single point, 2 runs (48 atoms, 1 k-point): 15 to 16 s each on 4 vCPUs (AMD EPYC).", "Our DFT code, r²SCAN+rVV10 single point with band energies, 2 runs (4 atoms, 245 k-points): 6 s (bands at 4 k-points) and 8 s (bands at 26 k-points) on 4 vCPUs (AMD EPYC).", "Together these used 3.0 vCPU-minutes."]}}], "notes_on_the_results": {"notes": ["Aligned by the mean electrostatic potential, HSE06's valence-band top lies 0.22 eV below r²SCAN+rVV10's, and its conduction-band bottom 0.09 eV above r²SCAN+rVV10's, whose gap is 1.02 eV with the supercell's settings. These values leave out spin–orbit coupling, which narrows the ground state's gap by 0.17 eV. Unless it is said below, a deep level stays put while those edges move, so its depth changes by that edge's shift.", "With r²SCAN+rVV10, VASP also relaxed the states that are stable or nearly so in a larger supercell, of 96 atoms whose images lie 14.5 Å apart, and corrected them likewise. That changed their energies by −0.03 eV at 0. The results include those changes, while the structures and any other state's energy are the first cell's. Counting from the valence-band top, the first cell alone gave no level in the gap.", "The defect is neutral at every Fermi level, with no level in the gap.", "At a charge of 0, it has 4 Al at 2.65 Å, where As had 4 Al at 2.50 Å.", "These energies put the crystal 37 meV per atom above its competing phases of other formulas, so it is taken as level with them, which narrows the chemical potentials' range or fixes them.", "When neutral it costs about nothing, so it mixes freely with the host."]}, "run_times": {"this_property": ["Our DFT code, r²SCAN single point, 2 runs (4 atoms): 5 s (96 k-points) and 9 s (392 k-points) on 4 vCPUs (AMD EPYC).", "Our DFT code, r²SCAN single point with band energies, 3 runs (4 atoms): from 5 s (96 k-points, bands at 78 k-points) to 5 s (245 k-points, bands at 4 k-points) on 4 vCPUs (AMD EPYC), summing to 15 s.", "Our DFT code, HSE06 single point with band energies (4 atoms, 245 k-points, bands at 4 k-points): 29 s on 16 vCPUs (AMD EPYC).", "Our DFT code, r²SCAN DFPT Γ-point phonons, permittivity and Born charges with their ground state (4 atoms, 216 k-points, 1,000-point k-mesh for the density and further k-points of its own for the field's response): 54 s on 4 vCPUs (AMD EPYC).", "pydefect, finite-size charge corrections, 14 runs: 2 s each on 4 vCPUs, summing to 28 s.", "Its runs, timed or not, include those on the perfect crystal, and any on an element, but not those behind its hull of competing phases."]}}